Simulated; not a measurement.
{"formula": "Ca2MgZn3", "space_group": "P6_3/mmc", "property": "Bader charges", "method": {"name": "r²SCAN, with Bader's analysis of the density", "program": "our DFT code", "known_error": "In our tests on over 100 crystals, our DFT code's and VASP's mean charges of an element differed by 0.01 e in the median, and by about 0.3 e at most, in perchlorates, where our DFT code's match a calculation with all the electrons."}, "notes": ["A Bader charge is not an oxidation state: in a salt it's usually smaller, and in an alloy it also counts how the atoms share the space.", "Our own script averages the atoms' charges, and gives any maximum of the density on a bond between two like atoms of a non-metal or metalloid to those atoms.", "Electrons between the atoms, as in an electride, count as an atom's unless the density has a maximum there."], "values": {"mean_charges_e": {"Ca": 1.28, "Mg": 1.12, "Zn": -1.23}, "mean_basin_volumes_Å3": {"Ca": 15.5, "Mg": 10.6, "Zn": 29.2}}, "structure": {"cell": {"a": 5.718, "c": 9.129}, "sites": [["Ca", "4f", "1/3", "2/3", 0.0647], ["Mg", "2a", 0, 0, 0], ["Zn", "6h", 0.8258, 0.6516, 0.25]], "relaxed_in": "r²SCAN", "starting_structure": "a calculated one from the Alexandria database"}, "ground_state": {"method": "r²SCAN", "program": "our DFT code", "energy_above_hull_meV_per_atom": 44, "magnetic_order": "none"}, "run_times": {"this_property": ["Our DFT code, r²SCAN single point with Bader charges (12 atoms, 486 k-points): 28 s on 4 vCPUs (AMD EPYC)."]}}